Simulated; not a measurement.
{"formula": "C8H16F4O2Te", "space_group": "P-1", "property": "refractive index and optical absorption", "method": {"name": "r²SCAN+rVV10 by independent particles, moved to HSE06's gap, without excitons, local fields, phonons or spin–orbit coupling", "program": "dft", "known_error": "In our tests on three crystals of molecules or rare-gas atoms the refractive index was 6 to 9% too high, partly because their relaxed cells are denser than the measured ones."}, "notes": ["If p, d or f levels of Te form a band edge, spin–orbit coupling mixes them, which can brighten a weak or forbidden transition, though not one that parity forbids, and can shrink the spread between polarisations.", "The onsets rest on HSE06's gap, which is too narrow in such crystals, and leave out excitons, which lower a real edge and so take back much of that error, or reverse it. In our two tests, that gap lay 0.3 and 0.4 eV above the measured edge of absorption.", "Coordinates of k are in the reciprocal axes of the conventional cell.", "The remaining notes are on the crystal's structure and ground state.", "In a crystal of molecules, the gap in r²SCAN+rVV10 was typically 35 to 45% narrower than by G₀W₀ in our tests.", "With spin–orbit coupling a gap in r²SCAN+rVV10 is usually too narrow, so it needn't be nearer the real one than the gap without."], "caution": "Some of these results are doubtful; see the notes after them.", "structure": {"cell": {"a": 6.655, "b": 8.971, "c": 10.247, "alpha": 109.12, "beta": 99.54, "gamma": 103.15}, "sites": [["C", "2i", 0.0547, 0.2003, 0.4204], ["C", "2i", 0.0599, 0.3863, 0.6535], ["C", "2i", 0.0926, 0.7533, 0.4808], ["C", "2i", 0.2167, 0.8875, 0.1677], ["C", "2i", 0.237, 0.8124, 0.0161], ["C", "2i", 0.2798, 0.3063, 0.5136], ["C", "2i", 0.4155, 0.8774, 0.2595], ["C", "2i", 0.4176, 0.0892, 0.8199], ["H", "2i", 0.0191, 0.3918, 0.7532], ["H", "2i", 0.0191, 0.227, 0.3241], ["H", "2i", 0.0392, 0.0687, 0.3868], ["H", "2i", 0.0772, 0.507, 0.6444], ["H", "2i", 0.0673, 0.8197, 0.1796], ["H", "2i", 0.1651, 0.8583, 0.4547], ["H", "2i", 0.1547, 0.6793, 0.9662], ["H", "2i", 0.1835, 0.8742, 0.9478], ["H", "2i", 0.221, 1.0161, 0.193], ["H", "2i", 0.2207, 0.7149, 0.5283], ["H", "2i", 0.2916, 0.1465, 0.8068], ["H", "2i", 0.332, 0.4189, 0.4924], ["H", "2i", 0.4014, 0.2431, 0.5042], ["H", "2i", 0.3487, 0.9568, 0.7926], ["H", "2i", 0.3903, 0.7545, 0.2635], ["H", "2i", 0.4632, 0.9692, 0.3688], ["O", "2i", 0.2614, 0.3516, 0.6588], ["O", "2i", 0.4654, 0.8373, 0.0298], ["Te", "2i", 0.4459, 0.3809, 0.14], ["F", "2i", 0.2009, 0.1948, 0.0683], ["F", "2i", 0.2734, 0.4437, 0.9987], ["F", "2i", 0.2935, 0.4824, 0.2664], ["F", "2i", 0.476, 0.7161, 0.7199]], "relaxed_in": "r²SCAN+rVV10", "starting_structure": "a measured one from the Crystallography Open Database"}, "values": {"refractive_index_at_long_wavelengths": 1.59, "electronic_permittivity": 2.54, "refractive_index_at_589_nm": 1.61, "refractive_index_at_589_nm_by_polarisation": {"at 47° from b": 1.58, "at 32° from a": 1.61, "at 39° from c": 1.64}, "birefringence_at_long_wavelengths": 0.06, "birefringence_at_589_nm": 0.066, "abbe_number": 53, "onset_of_direct_absorption_at_1_per_μm_eV": 5.92, "onset_above_band_gap_eV": 0.1, "onset_of_direct_absorption_at_10_per_μm_eV": 5.97, "direct_absorption_at_589_nm_per_μm": 0, "efficiency_of_an_ideal_solar_cell_0.5_μm_thick_by_direct_absorption_percent": 0.0}, "ground_state": {"method": "r²SCAN+rVV10", "program": "dft", "energy_above_hull_meV_per_atom": 155, "magnetic_order": "none"}, "notes_on_the_results": {"notes": ["Every transition is moved up by 1.07 eV, which makes the least direct gap 5.90 eV, as in HSE06. The band gap in HSE06 is 5.82 eV, and without phonons nothing is absorbed between the two.", "The transition across r²SCAN+rVV10's least direct gap, at a point near k = (−0.36, 0.11, 0.23), is weak: its Kane energy 2|p|²/m is 0.09 eV, as a mean over polarisations. The first transition at that point whose mean Kane energy is 1 eV or more lies 1.37 eV higher. But absorption is strong just above that gap, so the transition across the least direct gap doesn't describe the edge.", "Some polarisation reaches 1 per μm at 5.90 eV, and at 6.42 eV all of them do, a spread of 0.52 eV. The first polarisation lies at 54° from b and the last at 35° from c, 84° apart.", "Up to 13 eV, the mean ε₂, smoothed by 0.1 eV, has 6 peaks, of which the lowest in energy and the most prominent are 1.6 at 6.1 eV, 1.3 at 7.3 eV, 1.3 at 7.8 eV and 1.5 at 8.8 eV.", "Spin–orbit coupling, which is left out, narrows the least direct gap by 0.13 eV, and may move the onsets by as much.", "The remaining notes are on the crystal's structure and ground state.", "Its volume ends 9% smaller than in the measured structure from which it began. The calculation leaves out thermal and zero-point expansion."]}, "run_times": {"this_property": ["HSE06 single point with band energies (62 atoms, 12 k-points, bands at 7 k-points): 54 s on 16 vCPUs (Intel Xeon).", "r²SCAN+rVV10 single point with independent-particle optics (62 atoms, 45 k-points, 243 bands, k·p interpolation between the k-points): 59 s on 16 vCPUs (Intel Xeon).", "r²SCAN+rVV10 single point with independent-particle optics (62 atoms, 45 k-points, 1 k-point for the optics, 96 empty bands): 49 s on 16 vCPUs (Intel Xeon).", "Together these used 43 vCPU-minutes."]}}